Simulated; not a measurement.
{"formula": "SrSnO3", "space_group": "I4/mcm", "property": "core-level binding energy in X-ray photoemission", "of": {"line": "Sn 3d5/2"}, "method": {"name": "HSE06 without the valence electrons' spin–orbit coupling, with a core electron taken out of one atom in a supercell of 80 atoms, and the valence electrons relaxed (ΔSCF)", "program": "dft", "known_error": "In our tests without moments, this calculation in HSE06 put 15 measured lines of elements past Ti too low by 0.4 to 2.8 eV, so only differences between one element's crystals should be set against measurements."}, "notes": ["The hole leaves the supercell charged. The DFT code adds 0.52 eV for its periodic images, with the electrons' permittivity of 3.9 to 4.0 that it gives in r²SCAN.", "Counted from the valence band's top, an energy tells as much of that top as of the atom's charge, and a spectrum that is counted from the Fermi level would lie higher.", "The energies are the calculation's own, with no measured line to set their scale. In the supercell, the DFT code's search for a lower state of the electrons was off. Satellites, vibrations and surfaces are left out.", "The remaining notes are on the crystal's structure and ground state.", "A real form can lie above another if it is made at high pressure or temperature. DFT can also misrank two forms, as r²SCAN puts rutile above anatase, and hcp Co above bcc.", "The gap in r²SCAN is typically 20 to 30% too narrow, by our tests."], "values": {"binding_energy_from_the_valence_band_top_eV": 480.78, "counted_from": "the valence band's top"}, "structure": {"cell": {"a": 5.675, "c": 8.225}, "sites": [["Sr", "4b", 0, 0.5, 0.25], ["Sn", "4c", 0, 0, 0], ["O", "4a", 0, 0, 0.25], ["O", "8h", 0.1979, 0.6979, 0]], "relaxed_in": "r²SCAN", "starting_structure": "a calculated one from the Materials Project"}, "ground_state": {"method": "r²SCAN", "program": "dft", "energy_above_hull_meV_per_atom": 7, "magnetic_order": "none"}, "notes_on_the_results": {"notes": ["The same calculation in plain r²SCAN gives 484.00 eV. Part of that difference is the core's own, and alike in all of the element's crystals.", "The remaining notes are on the crystal's structure and ground state.", "The crystal lies 7 meV per atom above another structure of this formula, a measured one (COD 9014162) in space group Pnma."]}, "run_times": {"this_property": ["HSE06 single point (10 atoms, 32 k-points): 5 s on 16 vCPUs (AMD EPYC).", "r²SCAN DFPT permittivity and Born charges with their ground state (10 atoms, 5×5×5 k-mesh, 5×5×5 k-mesh for the density and further k-points of its own for the field's response): 6 s on 16 vCPUs (AMD EPYC).", "pydefect, image-charge correction: 1 s on 4 vCPUs (AMD EPYC).", "HSE06 ΔSCF core-level binding energy from a ground state and a spin-polarised core-hole run (80 atoms, 4 k-points): 6.8 min on 32 vCPUs (AMD EPYC).", "r²SCAN single point (10 atoms, 32 k-points): 3 s on 4 vCPUs (AMD EPYC).", "r²SCAN ΔSCF core-level binding energy from a ground state and a spin-polarised core-hole run (80 atoms, 4 k-points): 32 s on 16 vCPUs (AMD EPYC).", "Together these used 3.8 vCPU-hours."]}}